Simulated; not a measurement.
{"formula": "NiRu2Ir3", "space_group": "P2_1/m", "property": "relaxed structure and formation energy", "method": {"name": "r²SCAN", "program": "dft", "known_error": "On alloys and other crystals with few anions or none in our tests, it missed measured formation enthalpies by 0.05 eV per atom and volumes by 1.5% on average. Its competing phases and elements may have used any of our builds. Put on one zero, their energies agreed within 0.13 meV per atom in nine of ten, but about one magnetic run in fifty ended in another state."}, "notes": ["A learned potential took the relaxation's first steps, and DFT finished it. No distortion of lower symmetry was looked for, except any that an order of spins or orbitals brings, so the crystal may be unstable against one.", "The values with spin–orbit coupling rest on a further run, with no atom moved. All the others leave it out.", "The hull is built from a list of measured and predicted phases of these elements, in the same method. Most of those were relaxed by a learned potential and then loosely by DFT, which in a few left the potential's cell as it was.", "In our tests the cohesive energies of 22 transition metals missed by 0.4 eV per atom on average, and a compound carries its elements' errors in proportion.", "The states at the Fermi level are averaged over about 0.1 eV.", "A label such as Ru1 counts that element's sites, in the structure's order.", "The formation energy is relative to ferromagnetic fcc Ni, hcp Ru and fcc Ir.", "Our list of phases has no other structure of this formula, so none was compared."], "structure": {"cell": {"a": 5.342, "b": 3.761, "c": 8.023, "beta": 90.43}, "sites": [["Ni", "2e", 0.1272, 0.25, 0.2514], ["Ru", "2e", 0.1197, 0.25, 0.5825], ["Ru", "2e", 0.6235, 0.25, 0.923], ["Ir", "2e", 0.1203, 0.25, 0.9137], ["Ir", "2e", 0.623, 0.25, 0.2483], ["Ir", "2e", 0.6294, 0.25, 0.5806]], "relaxed_in": "r²SCAN", "before_relaxation": {"source": "a calculated one from the Alexandria database", "space_group": "P2_1/m", "cell": {"a": 5.388, "b": 3.796, "c": 8.108, "beta": 90.32}, "sites": [["Ni", "2e", 0.1272, 0.25, 0.2516], ["Ru", "2e", 0.121, 0.25, 0.5831], ["Ru", "2e", 0.6238, 0.25, 0.9231], ["Ir", "2e", 0.1214, 0.25, 0.9143], ["Ir", "2e", 0.6236, 0.25, 0.2483], ["Ir", "2e", 0.6284, 0.25, 0.58]]}}, "values": {"formation_energy_eV_per_atom": 0.003, "energy_above_hull_meV_per_atom": 45, "cohesive_energy_eV_per_atom": 6.43, "band_gap_eV": 0.0, "states_at_fermi_level_per_eV_per_atom": 0.87, "unenhanced_sommerfeld_coefficient_mJ_per_K2_per_mol_of_atoms": 2.05, "density_g_per_cm3": 17.26, "volume_Å3_per_atom": 13.43, "magnetic_order": "none", "formation_energy_with_spin_orbit_eV_per_atom": -0.006, "band_gap_with_spin_orbit_eV": 0.0, "states_at_fermi_level_with_spin_orbit_per_eV_per_atom": 0.88, "dimensions_of_bonding": 3, "is_polar": false, "nearest_neighbours_Å": {"Ru–Ir": 2.61, "Ni–Ir": 2.65}, "neighbours": {"Ni": "7 Ir (5 at 2.65, 1 at 2.69 and 1 at 2.71 Å) and 5 Ru (3 at 2.66 and 2 at 2.70 Å) [cuboctahedron]", "Ru1": "7 Ir at 2.62 to 2.72 Å, 2 Ru at 2.63 Å and 3 Ni at 2.66 Å [cuboctahedron]", "Ru2": "8 Ir at 2.61 to 2.75 Å, 2 Ru at 2.61 Å and 2 Ni at 2.70 Å [cuboctahedron]", "Ir1": "3 Ni (2 at 2.65 and 1 at 2.71 Å), 5 Ru (4 at 2.66 and 1 at 2.69 Å) and 4 Ir at 2.67 Å [cuboctahedron]", "Ir2": "5 Ru (1 at 2.61, 2 at 2.67 and 2 at 2.69 Å), 2 Ni at 2.65 and 2.69 Å and 5 Ir (3 at 2.67 and 2 at 2.70 Å) [cuboctahedron]", "Ir3": "5 Ru at 2.62 to 2.75 Å, 2 Ni at 2.65 Å and 5 Ir (2 at 2.66, 1 at 2.67 and 2 at 2.70 Å) [cuboctahedron]"}, "shortest_distances_of_other_pairs_Å": {"Ni–Ni": 3.76}, "lowest_mixture_of_other_formulas": [{"formula": "RuIr", "space_group": "Pmma", "share_of_atoms": 0.667, "formation_energy_eV_per_atom": -0.052, "structure_is_from": "our own calculations"}, {"formula": "NiIr", "space_group": "I4_1/amd", "share_of_atoms": 0.333, "formation_energy_eV_per_atom": -0.021, "structure_is_from": "Alexandria"}], "energy_above_that_mixture_meV_per_atom": 45}, "notes_on_the_results": {"notes": ["No lower state came from starting with parallel or opposed spins. The first, coarse run had moments, which died in the relaxation."]}, "run_times": {"relaxation_and_ground_state": ["The learned potential PET-OMat, first guess at the structure, which DFT may not use (12 atoms): 13 s on 4 vCPUs (AMD EPYC).", "r²SCAN single point, 5 runs (12 atoms): from 22 s (210 k-points, light settings) to 29 s (252 k-points, light settings) on 4 vCPUs (Intel Xeon), summing to 2.2 min.", "r²SCAN single point, 17 runs: from 7 s (12 atoms, 210 k-points, spin-polarised, light settings) to 1.8 min (24 atoms, 120 k-points, spin-polarised, light settings) on 16 vCPUs, summing to 9.6 min.", "r²SCAN relaxation, 3 runs (12 atoms): from 24 s (550 k-points, 4 steps) to 36 s (252 k-points, spin-polarised, 5 steps) on 16 vCPUs (Intel Xeon), summing to 93 s.", "r²SCAN single point with band energies (12 atoms, 288 k-points, bands at 380 k-points): 22 s on 16 vCPUs (Intel Xeon).", "r²SCAN single point with density of states (12 atoms, 128 k-points, 1,024-point k-mesh for the density of states): 40 s on 16 vCPUs (Intel Xeon).", "r²SCAN+SOC single point with density of states (12 atoms, 128 k-points, 1,024-point k-mesh for the density of states): 1.9 min on 16 vCPUs (Intel Xeon).", "Together these used 3.9 vCPU-hours."]}}